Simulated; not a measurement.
{"subject": "Diffusion of Na along the coincidence interface of Mo(110) with Ti-terminated TiN(111)", "series": ["Solutes and the host's own atoms diffusing along the coincidence interface of Mo(110) with Ti-terminated TiN(111), in which the moving element changes", "Diffusion of Na along interfaces of Mo (bcc), in which the liner or cap changes"], "method": "Plane-wave PAW r²SCAN, at a cutoff of 510 eV, with no spin–orbit coupling, zero-point energy, tunnelling or entropy. The periodic cell has 175 sites and one defect, 7.7 Å from its images. Its size is fixed, as are the atoms at its second interface, 13.5 Å away through the Mo and 9.6 Å on the other side. The perfect crystal's cell has 128 sites, and meshes that are about as dense. A learned potential proposed the defect's forms and the hops between them, some of several atoms at once, from 4.5 Å into the Mo, where heights are negative, to 1.0 Å beyond the interface. The guest wasn't tried on the sites of the TiN or inside that, where it may lie lower. An optimiser of ours then relaxed on r²SCAN's forces the forms that might be lowest, and the forms and saddles of the lowest routes, aiming at 0.03 eV/Å, on 4 k-points and with a Gaussian smearing of 0.25 eV. Those runs had no spin. It passed by those of the host's hops that the potential, corrected by the case's DFT results, put about 0.3 eV or more under their route's top. Hops in which atoms pass from site to site in a ring round the cell were left out. Each relaxed hop was traced from end to end, in steps that move no atom by more than about 1 Å, so a short one may have no points but its ends and its top. No frequencies were calculated. Each energy is a single point on 24 k-points, with a search for lower electronic states, extrapolated from a smearing of 0.15 eV. There the program solves a few k-points and interpolates to the rest, and the search's trials take a coarser mesh. The other methods are such single points on r²SCAN's deciding structures, on 24 k-points, scaled to their own volume of Mo: PBEsol (480 eV, lengths × 0.9932) and RPBE (480 eV, lengths × 1.008). Lengths, charges and moments are r²SCAN's. A route is a chain of hops that carries Na on without end, at least partly along the named direction, and its migration barrier is its highest point over that defect's lowest form. A guest and its vacancy or extra atom travel together, within about half the cell's width, so routes on which they part are left out. Each activation energy counts from the lowest state in its own cell, so where the interface binds the mover it can have a higher one than the crystal and still carry more. An activation energy adds the cost of forming that defect from the lowest state of Na in the same cell, with the host's atoms taken from or given to the perfect crystal.", "known_errors": "In random cases without a gap, a second search, twice as hard and on another potential, changed the easiest direction's value by 0.03 eV on average (2% of the mean value), and by over 0.1 eV in 4 of 32, and the other direction's by 0.02 eV on average (1% of the mean value), and by over 0.1 eV in 3 of 32. In tests, mostly of metals' grain boundaries, a new search in a cell of about twice the area changed the easiest direction's value by 0.15 eV on average (8% of the mean value), and by over 0.1 eV in 7 of 12, and the other direction's by 0.13 eV on average (6% of the mean value), and by over 0.1 eV in 3 of 11. One ordered boundary or interface at 0 K isn't a real one, which is more disordered and has many routes.", "lab_check": "This sort missed its lab check, of activation energies along wires' interfaces. Differences between liners or caps were off by 0.39 eV, or 128% of their measured size. Real liners and caps are often amorphous, and ours are crystals.", "clean_interface": {"method": "r²SCAN", "surface_cells_of_wire_and_partner": [14, 13], "angle_between_their_shortest_lattice_vectors_deg": 0.8, "wire_strain_percent": 0, "partner_principal_strains_percent": [0.2, -2.7], "wire_thickness_A": 13.5, "partner_thickness_A": 9.7, "wire_atoms_in_a_full_layer": 14, "wire_atoms_added_at_the_interface": 0, "wires_outer_layers": [{"atoms": 14, "spacing_from_the_partners_first_layer_A": 2.35}], "pairs_across_the_interface": {"Mo-N": {"shortest_A": 3.59}, "Mo-Ti": {"shortest_A": 2.71, "within_3.77_A": {"pairs_per_nm2": 51.9, "mean_A": 3.07}}}, "work_of_separation_J_m2": 5.09, "work_of_parting_one_layer_within_the_wire_J_m2": 6.05, "found_by": "learned potentials' searches over translations and the number of the wire's atoms, with the lowest forms relaxed in r²SCAN. The orientation and termination were chosen, and the interface was kept sharp."}, "in_the_perfect_crystal": [{"defect": "Na on a site", "searched": {"PET-MAD": {"starts": 5, "forms": 1}, "r²SCAN": {"forms": 1}}, "forms": [{"form": "A", "Na": {"neighbours_A": {"Mo": [2.78, 2.78, 2.78, 2.78, 2.78, 2.78, 2.78, 2.78, 3.14, 3.14, 3.14, 3.14, 3.14, 3.14]}, "next_atom_beyond_those_A": 4.46, "Voronoi_volume_A3": 16.3, "from_the_nearest_Mo_site_A": 0.0, "Bader_charge_e": 0.71}, "over_the_lowest_form_eV": {"r²SCAN": 0.0}}], "lowest_form_over_the_lowest_state_of_Na_here_eV": {"r²SCAN": 0.0, "PBEsol": 0.0, "RPBE": 0.0}}, {"defect": "Na in place of Mo, with one Mo vacancy", "searched": {"PET-MAD": {"starts": 25, "forms": 6, "paths": 14}, "r²SCAN": {"forms": 4, "paths": 2}}, "forms": [{"form": "A", "Na": {"neighbours_A": {"Mo": [2.74, 2.74, 2.74, 2.87, 2.88, 2.88, 3.0, 3.0, 3.0, 3.05, 3.32, 3.32, 3.32]}, "next_atom_beyond_those_A": 4.15, "Voronoi_volume_A3": 18.8, "from_the_nearest_Mo_site_A": 0.33, "Bader_charge_e": 0.71}, "emptiest_Mo_site_before_it_was_emptied": {"neighbours_A": {"Mo": [2.73, 2.73, 2.73, 2.73, 2.73, 2.73, 2.73, 2.73, 3.15, 3.15, 3.15, 3.15, 3.15, 3.15]}, "next_atom_beyond_those_A": 4.46, "Voronoi_volume_A3": 15.6}, "nearest_atom_to_that_site_now_A": 2.4, "Na_to_that_A": 2.4, "over_the_lowest_form_eV": {"r²SCAN": 0.0}}, {"form": "B", "Na": {"neighbours_A": {"Mo": [2.78, 2.78, 2.78, 2.78, 2.78, 2.79, 2.79, 2.79, 3.13, 3.13, 3.13, 3.13, 3.14, 3.14]}, "next_atom_beyond_those_A": 4.45, "Voronoi_volume_A3": 16.3, "from_the_nearest_Mo_site_A": 0.01, "Bader_charge_e": 0.71}, "emptiest_Mo_site_before_it_was_emptied": {"neighbours_A": {"Mo": [2.73, 2.73, 2.73, 2.73, 2.73, 2.73, 2.73, 2.73, 3.15, 3.15, 3.15, 3.15, 3.15, 3.15]}, "next_atom_beyond_those_A": 4.46, "Voronoi_volume_A3": 15.6}, "nearest_atom_to_that_site_now_A": 2.67, "Na_to_that_A": 4.44, "over_the_lowest_form_eV": {"r²SCAN": 0.38}}], "lowest_form_over_the_lowest_state_of_Na_here_eV": {"r²SCAN": 2.74, "PBEsol": 2.7, "RPBE": 2.45}, "main_hops": [{"hop": 1, "between_forms": ["A", "A"], "atoms_that_move_A": [["Na", 2.07]], "Na_at_the_top": {"neighbours_A": {"Mo": [2.73, 2.73, 2.73, 2.73, 2.73, 2.73]}, "next_atom_beyond_those_A": 3.39, "Voronoi_volume_A3": 20.2, "Bader_charge_e": 0.72}, "top_over_its_two_ends_eV": {"r²SCAN": [0.3, 0.3]}, "top_over_the_lowest_form_eV": {"r²SCAN": 0.3}}, {"hop": 2, "between_forms": ["A", "B"], "atoms_that_move_A": [["Mo", 2.65]], "Mo_at_the_top": {"neighbours_A": {"Mo": [2.65, 2.66, 2.66, 2.71, 2.71, 2.73]}, "next_atom_beyond_those_A": 3.08, "Voronoi_volume_A3": 19.2, "Bader_charge_e": 0.05}, "top_over_its_two_ends_eV": {"r²SCAN": [1.41, 1.02]}, "top_over_the_lowest_form_eV": {"r²SCAN": 1.41}}], "lowest_route_in_any_direction": {"hops_in_a_repeat": 7, "repeat_A": 2.74, "highest_hop": 2, "migration_barrier_eV": {"r²SCAN": 1.41, "PBEsol": 1.32, "RPBE": 1.27}}}, {"defect": "Na as an interstitial, or on a site beside an interstitial Mo atom", "not_calculated": "The learned potential put this defect's forms, and any routes that it found, over 1 eV above another's."}], "at_the_interface": [{"defect": "Na on a site", "searched": {"PET-MAD": {"starts": 44, "forms": 28}, "r²SCAN": {"forms": 8}}, "forms": [{"form": "A", "Na": {"height_A": -1.11, "neighbours_A": {"Ti": [2.76, 2.88, 3.36, 3.52], "Mo": [2.8, 2.81, 2.81, 2.84, 2.84, 2.85, 3.17, 3.18, 3.2, 3.2], "N": [3.5]}, "next_atom_beyond_those_A": 4.13, "Voronoi_volume_A3": 17.4, "from_the_nearest_Mo_site_A": 0.1, "Bader_charge_e": 0.7}, "over_the_lowest_form_eV": {"r²SCAN": 0.0}}], "lowest_form_over_the_lowest_state_of_Na_here_eV": {"r²SCAN": 0.0, "PBEsol": 0.0, "RPBE": 0.0}}, {"defect": "Na in place of Mo, with one Mo vacancy", "searched": {"PET-MAD": {"starts": 312, "forms": 314, "paths": 811}, "r²SCAN": {"forms": 29, "paths": 17, "further_tops_looked_at": 44}}, "forms": [{"form": "A", "Na": {"height_A": -1.13, "neighbours_A": {"Ti": [2.72, 2.92, 3.42, 3.49], "Mo": [2.8, 2.81, 2.89, 2.9, 3.01, 3.08, 3.1, 3.37, 3.37], "N": [3.54]}, "next_atom_beyond_those_A": 4.07, "Voronoi_volume_A3": 19.8, "from_the_nearest_Mo_site_A": 0.31, "Bader_charge_e": 0.7}, "emptiest_Mo_site_before_it_was_emptied": {"height_A": -1.2, "neighbours_A": {"Mo": [2.66, 2.69, 2.71, 2.71, 2.73, 2.75, 3.13, 3.14, 3.15, 3.22], "Ti": [2.72, 3.0, 3.15]}, "next_atom_beyond_those_A": 3.6, "Voronoi_volume_A3": 16.1}, "nearest_atom_to_that_site_now_A": 2.43, "Na_to_that_A": 2.43, "over_the_lowest_form_eV": {"r²SCAN": 0.0}}, {"form": "B", "Na": {"height_A": -1.13, "neighbours_A": {"Ti": [2.69, 2.98, 3.36], "Mo": [2.8, 2.8, 2.88, 2.89, 3.01, 3.08, 3.1, 3.35, 3.36]}, "next_atom_beyond_those_A": 3.55, "Voronoi_volume_A3": 19.8, "from_the_nearest_Mo_site_A": 0.31, "Bader_charge_e": 0.71}, "emptiest_Mo_site_before_it_was_emptied": {"height_A": -1.21, "neighbours_A": {"Mo": [2.68, 2.68, 2.69, 2.71, 2.74, 2.75, 3.12, 3.14, 3.19, 3.22], "Ti": [2.73, 3.05, 3.12]}, "next_atom_beyond_those_A": 3.61, "Voronoi_volume_A3": 16.2}, "nearest_atom_to_that_site_now_A": 2.45, "Na_to_that_A": 2.45, "over_the_lowest_form_eV": {"r²SCAN": 0.01}}, {"form": "C", "Na": {"height_A": -1.12, "neighbours_A": {"Ti": [2.77, 2.87, 3.27], "Mo": [2.79, 2.79, 2.89, 2.93, 3.01, 3.05, 3.13, 3.38, 3.39]}, "next_atom_beyond_those_A": 3.49, "Voronoi_volume_A3": 19.8, "from_the_nearest_Mo_site_A": 0.34, "Bader_charge_e": 0.7}, "emptiest_Mo_site_before_it_was_emptied": {"height_A": -1.18, "neighbours_A": {"Mo": [2.67, 2.71, 2.72, 2.72, 2.74, 2.76, 3.12, 3.13, 3.16, 3.19], "Ti": [2.71, 2.9, 3.24]}, "next_atom_beyond_those_A": 3.59, "Voronoi_volume_A3": 16.1}, "nearest_atom_to_that_site_now_A": 2.4, "Na_to_that_A": 2.4, "over_the_lowest_form_eV": {"r²SCAN": 0.04}}, {"form": "D", "Na": {"height_A": -1.11, "neighbours_A": {"Mo": [2.75, 2.76, 2.94, 2.98, 2.98, 3.06, 3.18, 3.41, 3.55], "Ti": [2.79, 2.87, 3.33, 3.49], "N": [3.57]}, "next_atom_beyond_those_A": 4.02, "Voronoi_volume_A3": 20.2, "from_the_nearest_Mo_site_A": 0.41, "Bader_charge_e": 0.7}, "emptiest_Mo_site_before_it_was_emptied": {"height_A": -1.21, "neighbours_A": {"Mo": [2.68, 2.68, 2.69, 2.71, 2.74, 2.75, 3.12, 3.14, 3.19, 3.22], "Ti": [2.73, 3.05, 3.12]}, "next_atom_beyond_those_A": 3.61, "Voronoi_volume_A3": 16.2}, "nearest_atom_to_that_site_now_A": 2.29, "Na_to_that_A": 2.29, "over_the_lowest_form_eV": {"r²SCAN": 0.08}}, {"form": "E", "Na": {"height_A": -1.11, "neighbours_A": {"Mo": [2.76, 2.77, 2.88, 2.96, 3.01, 3.02, 3.16, 3.39, 3.43], "Ti": [2.82, 2.85, 3.13], "N": [3.44]}, "next_atom_beyond_those_A": 3.81, "Voronoi_volume_A3": 19.8, "from_the_nearest_Mo_site_A": 0.37, "Bader_charge_e": 0.7}, "emptiest_Mo_site_before_it_was_emptied": {"height_A": -1.17, "neighbours_A": {"Mo": [2.68, 2.71, 2.72, 2.74, 2.75, 2.76, 3.09, 3.13, 3.15, 3.17], "Ti": [2.71, 2.83, 3.32]}, "next_atom_beyond_those_A": 3.59, "Voronoi_volume_A3": 16.0}, "nearest_atom_to_that_site_now_A": 2.36, "Na_to_that_A": 2.36, "over_the_lowest_form_eV": {"r²SCAN": 0.11}}, {"form": "F", "Na": {"height_A": -1.16, "neighbours_A": {"Ti": [2.73, 3.01, 3.19], "Mo": [2.79, 2.8, 2.81, 2.83, 2.85, 2.87, 3.16, 3.19, 3.21]}, "next_atom_beyond_those_A": 3.49, "Voronoi_volume_A3": 17.9, "from_the_nearest_Mo_site_A": 0.08, "Bader_charge_e": 0.69}, "emptiest_Mo_site_before_it_was_emptied": {"height_A": -3.39, "neighbours_A": {"Mo": [2.66, 2.72, 2.72, 2.73, 2.73, 2.73, 2.74, 2.76, 3.12, 3.14, 3.14, 3.14, 3.15, 3.15]}, "next_atom_beyond_those_A": 4.38, "Voronoi_volume_A3": 15.5}, "nearest_atom_to_that_site_now_A": 2.66, "Na_to_that_A": 3.12, "over_the_lowest_form_eV": {"r²SCAN": 1.26}}, {"form": "G", "Na": {"height_A": -1.11, "neighbours_A": {"Ti": [2.7, 2.95, 3.21], "Mo": [2.75, 2.79, 2.91, 2.96, 2.98, 3.02, 3.06, 3.11, 3.38, 3.4]}, "next_atom_beyond_those_A": 3.47, "Voronoi_volume_A3": 18.6, "from_the_nearest_Mo_site_A": 0.4, "Bader_charge_e": 0.71}, "emptiest_Mo_site_before_it_was_emptied": {"height_A": -3.42, "neighbours_A": {"Mo": [2.71, 2.72, 2.72, 2.72, 2.73, 2.73, 2.73, 2.75, 3.13, 3.13, 3.13, 3.14, 3.15, 3.16]}, "next_atom_beyond_those_A": 4.42, "Voronoi_volume_A3": 15.6}, "nearest_atom_to_that_site_now_A": 1.43, "Na_to_that_A": 4.18, "host_atoms_well_off_their_sites": 1, "over_the_lowest_form_eV": {"r²SCAN": 1.32}}], "lowest_form_over_the_lowest_state_of_Na_here_eV": {"r²SCAN": 2.05, "PBEsol": 2.06, "RPBE": 1.82}, "main_hops": [{"hop": 1, "between_forms": ["G", "D"], "atoms_that_move_A": [["Na", 1.9], ["Mo", 1.43]], "Na_at_the_top": {"height_A": -1.11, "neighbours_A": {"Ti": [2.7, 2.95, 3.21], "Mo": [2.75, 2.79, 2.91, 2.96, 2.98, 3.02, 3.06, 3.11, 3.38, 3.4]}, "next_atom_beyond_those_A": 3.47, "Voronoi_volume_A3": 18.6, "Bader_charge_e": 0.71}, "top": "Its higher end, as no barrier was found between the two.", "top_over_its_two_ends_eV": {"r²SCAN": [0.0, 1.25]}, "top_over_the_lowest_form_eV": {"r²SCAN": 1.32}}, {"hop": 2, "between_forms": ["one that isn't listed", "A"], "atoms_that_move_A": [["Mo", 2.77]], "Mo_at_the_top": {"height_A": -2.01, "neighbours_A": {"Mo": [2.59, 2.64, 2.68, 2.72, 2.8], "Na": [2.7]}, "next_atom_beyond_those_A": 3.14, "Voronoi_volume_A3": 19.4, "Bader_charge_e": -0.16}, "top_over_the_lowest_form_eV": {"r²SCAN": 1.89}}, {"hop": 3, "between_forms": ["C", "one that isn't listed"], "atoms_that_move_A": [["Mo", 2.77]], "Mo_at_the_top": {"height_A": -1.97, "neighbours_A": {"Mo": [2.62, 2.62, 2.7, 2.74, 2.76], "Na": [2.69]}, "next_atom_beyond_those_A": 3.1, "Voronoi_volume_A3": 19.3, "Bader_charge_e": -0.16}, "top_over_the_lowest_form_eV": {"r²SCAN": 1.91}}, {"hop": 4, "between_forms": ["one that isn't listed", "one that isn't listed"], "atoms_that_move_A": [["Mo", 2.83]], "Mo_at_the_top": {"height_A": -2.45, "neighbours_A": {"Mo": [2.62, 2.63, 2.66, 2.71, 2.76], "Na": [2.74]}, "next_atom_beyond_those_A": 3.22, "Voronoi_volume_A3": 19.5, "Bader_charge_e": 0.01}, "top_over_the_lowest_form_eV": {"r²SCAN": 1.91}}, {"hop": 5, "between_forms": ["F", "E"], "atoms_that_move_A": [["Mo", 2.76]], "Mo_at_the_top": {"height_A": -1.95, "neighbours_A": {"Mo": [2.61, 2.66, 2.7, 2.72, 2.74, 3.09, 3.17], "Na": [2.69], "Ti": [3.21]}, "next_atom_beyond_those_A": 3.65, "Voronoi_volume_A3": 19.2, "Bader_charge_e": -0.15}, "top_over_its_two_ends_eV": {"r²SCAN": [0.67, 1.83]}, "top_over_the_lowest_form_eV": {"r²SCAN": 1.93}}], "lowest_route_along_[-111]": {"hops_in_a_repeat": 18, "repeat_A": {"[-111]": 7.28, "[1-12]": 2.57}, "highest_hop": 5, "migration_barrier_eV": {"r²SCAN": 1.93, "PBEsol": 1.82, "RPBE": 1.77}}, "lowest_route_along_[1-12]": {"hops_in_a_repeat": 18, "repeat_A": {"[-111]": 7.28, "[1-12]": 2.57}, "highest_hop": 5, "migration_barrier_eV": {"r²SCAN": 1.93, "PBEsol": 1.82, "RPBE": 1.77}}}, {"defect": "Na as an interstitial, or on a site beside an interstitial Mo atom", "searched": {"PET-MAD": {"starts": 331, "forms": 107, "paths": 474}, "r²SCAN": {"forms": 17, "paths": 12, "further_tops_looked_at": 20}}, "forms": [{"form": "A", "Na": {"height_A": -0.03, "neighbours_A": {"Ti": [2.19, 2.23, 2.71], "Mo": [2.32, 2.41, 2.63, 2.66], "N": [2.39]}, "next_atom_beyond_those_A": 3.02, "Voronoi_volume_A3": 12.2, "from_the_nearest_Mo_site_A": 1.88, "Bader_charge_e": 0.62}, "over_the_lowest_form_eV": {"r²SCAN": 0.0}}, {"form": "B", "Na": {"height_A": -0.03, "neighbours_A": {"Ti": [2.17, 2.26, 2.71], "Mo": [2.31, 2.43, 2.61, 2.68], "N": [2.39]}, "next_atom_beyond_those_A": 3.02, "Voronoi_volume_A3": 12.3, "from_the_nearest_Mo_site_A": 1.79, "Bader_charge_e": 0.62}, "over_the_lowest_form_eV": {"r²SCAN": 0.03}}, {"form": "C", "Na": {"height_A": -0.04, "neighbours_A": {"Ti": [2.21, 2.21, 2.72], "Mo": [2.33, 2.38, 2.57, 2.72], "N": [2.4]}, "next_atom_beyond_those_A": 3.02, "Voronoi_volume_A3": 12.2, "from_the_nearest_Mo_site_A": 1.95, "Bader_charge_e": 0.62}, "over_the_lowest_form_eV": {"r²SCAN": 0.06}}, {"form": "D", "Na": {"height_A": -0.78, "neighbours_A": {"Mo": [2.21, 2.32, 2.43], "Ti": [2.43]}, "next_atom_beyond_those_A": 2.78, "Voronoi_volume_A3": 14.3, "from_the_nearest_Mo_site_A": 1.32, "Bader_charge_e": 0.63}, "host_atoms_well_off_their_sites": 1, "over_the_lowest_form_eV": {"r²SCAN": 0.34}}], "lowest_form_over_the_lowest_state_of_Na_here_eV": {"r²SCAN": 4.1, "PBEsol": 4.13, "RPBE": 4.17}, "main_hops": [{"hop": 1, "between_forms": ["A", "C"], "atoms_that_move_A": [["Na", 2.89]], "Na_at_the_top": {"height_A": -1.2, "neighbours_A": {"Mo": [2.26, 2.28, 2.7, 2.7, 2.77, 2.79], "Ti": [2.54]}, "next_atom_beyond_those_A": 3.26, "Voronoi_volume_A3": 15.1, "Bader_charge_e": 0.66}, "top_over_its_two_ends_eV": {"r²SCAN": [0.92, 0.86]}, "top_over_the_lowest_form_eV": {"r²SCAN": 0.92}}, {"hop": 2, "between_forms": ["A", "B"], "atoms_that_move_A": [["Na", 2.89]], "Na_at_the_top": {"height_A": -1.23, "neighbours_A": {"Mo": [2.27, 2.28, 2.64, 2.72, 2.78, 2.78], "Ti": [2.56]}, "next_atom_beyond_those_A": 3.16, "Voronoi_volume_A3": 15.1, "Bader_charge_e": 0.65}, "top_over_its_two_ends_eV": {"r²SCAN": [0.92, 0.89]}, "top_over_the_lowest_form_eV": {"r²SCAN": 0.92}}, {"hop": 3, "between_forms": ["D", "C"], "atoms_that_move_A": [["Na", 2.61], ["Mo", 0.86], ["Mo", 0.82]], "Na_at_the_top": {"height_A": -1.21, "neighbours_A": {"Mo": [2.24, 2.28, 2.67, 2.73, 2.76, 2.79], "Ti": [2.55]}, "next_atom_beyond_those_A": 3.16, "Voronoi_volume_A3": 15.0, "Bader_charge_e": 0.65}, "top_over_its_two_ends_eV": {"r²SCAN": [0.66, 0.94]}, "top_over_the_lowest_form_eV": {"r²SCAN": 0.99}}], "lowest_route_along_[-111]": {"hops_in_a_repeat": 4, "repeat_A": {"[-111]": 7.28, "[1-12]": 2.57}, "highest_hop": 3, "migration_barrier_eV": {"r²SCAN": 0.99, "PBEsol": 1.06, "RPBE": 0.85}}, "lowest_route_along_[1-12]": {"hops_in_a_repeat": 4, "repeat_A": {"[-111]": 7.28, "[1-12]": 2.57}, "highest_hop": 3, "migration_barrier_eV": {"r²SCAN": 0.99, "PBEsol": 1.06, "RPBE": 0.85}}}], "result": {"in the perfect crystal": {"carried_in_r²SCAN_by": "Na in place of Mo, with one Mo vacancy", "activation_energy_eV": {"r²SCAN": 4.15, "PBEsol": 4.02, "RPBE": 3.72}}, "along [-111]": {"carried_in_r²SCAN_by": "Na in place of Mo, with one Mo vacancy", "activation_energy_eV": {"r²SCAN": 3.99, "PBEsol": 3.87, "RPBE": 3.59}}, "along [1-12]": {"carried_in_r²SCAN_by": "Na in place of Mo, with one Mo vacancy", "activation_energy_eV": {"r²SCAN": 3.99, "PBEsol": 3.87, "RPBE": 3.59}}, "segregation_energy_eV_negative_if_bound": {"r²SCAN": -0.03, "PBEsol": -0.03, "RPBE": -0.06}, "easiest_top_over_the_lowest_state_in_the_perfect_crystal_eV": {"r²SCAN": 3.96, "PBEsol": 3.84, "RPBE": 3.54}, "easiest_direction_less_the_perfect_crystal_eV": {"r²SCAN": -0.16, "PBEsol": -0.15, "RPBE": -0.13}, "agreement": "The methods agree on the sign. In r²SCAN, PBEsol and RPBE the activation energy is lower along the interface. They span 0.03 eV, or 19% of the largest.", "with_the_segregation_energy_counted": {"about": "That difference plus the segregation energy is the change in the activation energy of the flux of Na, while it's dilute and in equilibrium with the perfect crystal. A strongly bound one soon fills its sites, and then gains less.", "easiest_direction_less_the_perfect_crystal_eV": {"r²SCAN": -0.19, "PBEsol": -0.18, "RPBE": -0.19}, "agreement": "The methods agree on the sign. In r²SCAN, PBEsol and RPBE that flux has a lower activation energy along the interface. They span 0.01 eV, or 5% of the largest."}, "log10_rates": {"about": "The common logarithm of (kT/h) exp(−E/kT), per second, with that activation energy as E. The prefactor is assumed, and entropies and correlation are left out, so it may be off by a few powers of ten.", "at_100_C": {"easiest direction": {"r²SCAN": -41.0, "PBEsol": -39.4, "RPBE": -35.6, "spread": 5.4}, "perfect crystal": {"r²SCAN": -43.2, "PBEsol": -41.4, "RPBE": -37.4, "spread": 5.8}}, "at_400_C": {"easiest direction": {"r²SCAN": -16.7, "PBEsol": -15.8, "RPBE": -13.7, "spread": 3.0}, "perfect crystal": {"r²SCAN": -17.9, "PBEsol": -17.0, "RPBE": -14.7, "spread": 3.2}}}}, "structures": {"of": "Na in place of Mo, with one Mo vacancy, at the interface, relaxed in r²SCAN", "cell_A": [[7.2762, 2.5725, 0.0], [-1.819, 12.8626, 0.0], [1.4082, 1.3979, 23.1221]], "interface_at_z_A": 11.56, "symbols": "N N N N N N N N N N N N N Ti Ti Ti Ti Ti Ti Ti Ti Ti Ti Ti Ti Ti Mo Mo Mo Mo Mo Mo Mo Mo Mo Mo Mo Mo Mo Mo Ti Ti Ti Ti Ti Ti Ti Ti Ti Ti Ti Ti Ti N N N N N N N N N N N N N Ti Ti Ti Ti Ti Ti Ti Ti Ti Ti Ti Ti Ti N N N N N N N N N N N N N Ti Ti Ti Ti Ti Ti Ti Ti Ti Ti Ti Ti Ti Mo Mo Mo Mo Mo Mo Mo Mo Mo Mo Mo Mo Mo Mo Mo Mo Mo Mo Mo Mo Mo Mo Mo Mo Mo Mo Mo Mo Mo Mo Mo Mo Mo Mo Mo Mo Mo Mo Mo Mo Mo Mo Mo Mo Mo Mo Mo Mo Mo Mo Mo Mo Mo Mo Mo Mo Mo Mo Mo Mo Mo Mo Mo Mo Mo Mo Mo Mo Na", "lowest_form_A": [[0.02, 13.75, 18.85], [1.5, 11.16, 18.86], [6.19, 3.46, 18.85], [5.85, 13.73, 18.86], [7.36, 11.15, 18.87], [1.68, 6.02, 18.86], [2.94, 13.74, 18.85], [4.42, 11.15, 18.86], [5.99, 8.58, 18.86], [7.6, 6.03, 18.85], [3.03, 8.58, 18.87], [4.64, 6.02, 18.85], [3.26, 3.46, 18.85], [1.85, 2.61, 20.04], [1.47, 12.88, 20.05], [6.18, 5.19, 20.03], [5.85, 15.46, 20.05], [-0.0, 10.3, 20.05], [1.55, 7.74, 20.03], [4.77, 2.6, 20.05], [4.37, 12.88, 20.05], [5.86, 10.31, 20.04], [7.5, 7.76, 20.02], [2.92, 10.3, 20.05], [4.52, 7.74, 20.02], [3.21, 5.19, 20.02], [-0.44, 14.19, 22.39], [3.23, 3.9, 22.43], [2.43, 6.52, 22.39], [1.53, 9.12, 22.4], [0.56, 11.66, 22.37], [5.93, 3.9, 22.41], [5.13, 6.5, 22.4], [4.26, 9.12, 22.4], [3.32, 11.68, 22.38], [2.31, 14.2, 22.38], [7.82, 6.48, 22.42], [6.98, 9.1, 22.39], [6.07, 11.69, 22.39], [5.07, 14.22, 22.37], [4.39, 12.89, 12.73], [6.0, 10.3, 12.78], [1.47, 12.9, 12.76], [3.05, 10.32, 12.77], [4.67, 7.74, 12.74], [6.18, 5.18, 12.72], [0.02, 10.35, 12.8], [1.72, 7.71, 12.74], [3.27, 5.16, 12.73], [4.71, 2.6, 12.73], [0.34, 5.18, 12.73], [1.8, 2.59, 12.72], [5.76, 15.48, 12.72], [2.96, 12.04, 13.94], [4.55, 9.46, 13.93], [0.01, 12.04, 13.88], [1.57, 9.48, 13.88], [3.17, 6.9, 13.9], [4.69, 4.32, 13.93], [5.92, 12.04, 13.94], [0.23, 6.9, 13.92], [1.77, 4.32, 13.92], [3.27, 1.74, 13.93], [6.12, 6.9, 13.92], [7.61, 4.32, 13.92], [4.36, 14.6, 13.94], [2.92, 13.74, 15.14], [4.48, 11.18, 15.14], [-0.02, 13.73, 15.12], [1.52, 11.17, 15.12], [3.07, 8.62, 15.12], [4.63, 6.04, 15.13], [5.86, 13.76, 15.13], [0.15, 8.61, 15.13], [1.7, 6.04, 15.13], [3.22, 3.46, 15.13], [6.04, 8.61, 15.14], [7.57, 6.04, 15.13], [6.15, 3.46, 15.13], [1.48, 12.89, 16.39], [3.01, 10.32, 16.39], [5.83, 15.46, 16.4], [0.07, 10.32, 16.4], [1.63, 7.74, 16.39], [3.2, 5.17, 16.38], [4.41, 12.89, 16.4], [5.96, 10.32, 16.39], [7.53, 7.74, 16.38], [1.79, 2.6, 16.38], [4.58, 7.74, 16.38], [6.14, 5.17, 16.38], [4.72, 2.6, 16.39], [1.47, 14.6, 17.66], [2.97, 12.02, 17.65], [7.63, 4.32, 17.65], [0.05, 12.02, 17.65], [1.56, 9.44, 17.65], [3.12, 6.88, 17.64], [4.4, 14.6, 17.66], [5.91, 12.01, 17.65], [7.45, 9.44, 17.64], [1.75, 4.32, 17.65], [4.5, 9.43, 17.65], [6.08, 6.88, 17.65], [4.69, 4.32, 17.65], [4.59, 14.1, 1.47], [0.95, 1.24, 1.5], [0.06, 3.82, 1.53], [6.44, 8.96, 1.49], [5.52, 11.54, 1.46], [1.86, 14.1, 1.48], [2.77, 3.82, 1.52], [1.89, 6.39, 1.51], [0.98, 8.97, 1.47], [0.05, 11.54, 1.47], [5.5, 3.81, 1.5], [4.61, 6.39, 1.52], [3.71, 8.97, 1.48], [2.78, 11.54, 1.46], [3.68, 12.82, 3.7], [5.5, 15.39, 3.71], [6.42, 5.1, 3.73], [5.51, 7.67, 3.72], [4.6, 10.24, 3.7], [0.96, 12.82, 3.71], [1.87, 2.52, 3.73], [0.96, 5.1, 3.73], [0.05, 7.68, 3.71], [-0.86, 10.25, 3.7], [4.6, 2.53, 3.72], [3.69, 5.1, 3.73], [2.78, 7.67, 3.71], [1.87, 10.24, 3.7], [2.77, 11.53, 5.93], [4.59, 14.1, 5.94], [5.51, 3.8, 5.97], [4.6, 6.39, 5.96], [3.7, 8.95, 5.93], [0.04, 11.53, 5.93], [0.96, 1.24, 5.96], [0.05, 3.81, 5.96], [6.43, 8.96, 5.95], [5.5, 11.54, 5.93], [1.86, 14.09, 5.96], [2.78, 3.81, 5.97], [1.88, 6.38, 5.95], [0.96, 8.95, 5.91], [1.89, 10.27, 8.06], [3.7, 12.83, 8.15], [4.61, 2.52, 8.2], [3.68, 5.09, 8.19], [2.73, 7.67, 8.17], [-0.85, 10.24, 8.12], [5.55, 15.38, 8.2], [6.41, 5.08, 8.2], [5.49, 7.66, 8.17], [4.58, 10.23, 8.12], [0.98, 12.8, 8.18], [1.88, 2.51, 8.21], [0.94, 5.09, 8.19], [0.01, 7.67, 8.14], [2.81, 11.59, 10.34], [1.94, 14.11, 10.4], [2.76, 3.81, 10.41], [1.8, 6.31, 10.36], [5.29, 11.51, 10.35], [4.72, 14.14, 10.36], [5.53, 3.8, 10.41], [4.53, 6.36, 10.39], [3.67, 8.92, 10.36], [1.03, 1.22, 10.39], [7.27, 6.34, 10.4], [6.34, 8.94, 10.39], [0.8, 9.25, 10.43]], "top_of_the_easiest_route_A": [[0.02, 13.75, 18.85], [1.5, 11.16, 18.86], [6.19, 3.46, 18.85], [5.85, 13.73, 18.86], [7.36, 11.15, 18.87], [1.68, 6.02, 18.86], [2.94, 13.74, 18.85], [4.42, 11.15, 18.86], [5.99, 8.58, 18.86], [7.6, 6.03, 18.85], [3.03, 8.58, 18.87], [4.64, 6.02, 18.85], [3.26, 3.46, 18.85], [1.85, 2.61, 20.04], [1.47, 12.88, 20.05], [6.18, 5.19, 20.03], [5.85, 15.46, 20.05], [-0.0, 10.3, 20.05], [1.55, 7.74, 20.03], [4.77, 2.6, 20.05], [4.37, 12.88, 20.05], [5.86, 10.31, 20.04], [7.5, 7.76, 20.02], [2.92, 10.3, 20.05], [4.52, 7.74, 20.02], [3.21, 5.19, 20.02], [-0.44, 14.19, 22.39], [3.23, 3.9, 22.43], [2.43, 6.52, 22.39], [1.53, 9.12, 22.4], [0.56, 11.66, 22.37], [5.93, 3.9, 22.41], [5.13, 6.5, 22.4], [4.26, 9.12, 22.4], [3.32, 11.68, 22.38], [2.31, 14.2, 22.38], [7.82, 6.48, 22.42], [6.98, 9.1, 22.39], [6.07, 11.69, 22.39], [5.07, 14.22, 22.37], [4.46, 12.88, 12.8], [6.0, 10.3, 12.74], [1.4, 12.9, 12.71], [3.05, 10.23, 12.81], [4.68, 7.72, 12.75], [6.17, 5.16, 12.71], [0.08, 10.29, 12.76], [1.71, 7.72, 12.75], [3.26, 5.15, 12.7], [4.71, 2.58, 12.69], [0.33, 5.17, 12.73], [1.77, 2.61, 12.72], [5.79, 15.46, 12.73], [2.95, 12.03, 13.85], [4.55, 9.45, 13.93], [0.04, 12.02, 13.92], [1.59, 9.44, 13.94], [3.18, 6.88, 13.91], [4.7, 4.3, 13.9], [5.92, 12.02, 13.95], [0.23, 6.89, 13.92], [1.77, 4.32, 13.91], [3.25, 1.73, 13.87], [6.12, 6.89, 13.92], [7.61, 4.31, 13.93], [4.37, 14.6, 13.93], [2.92, 13.72, 15.1], [4.46, 11.17, 15.13], [-0.0, 13.74, 15.12], [1.54, 11.18, 15.12], [3.09, 8.59, 15.15], [4.64, 6.02, 15.12], [5.88, 13.75, 15.14], [0.14, 8.6, 15.14], [1.71, 6.03, 15.13], [3.23, 3.44, 15.1], [6.04, 8.61, 15.13], [7.57, 6.03, 15.13], [6.15, 3.44, 15.12], [1.48, 12.88, 16.39], [3.01, 10.31, 16.4], [5.83, 15.46, 16.39], [0.08, 10.31, 16.4], [1.63, 7.73, 16.39], [3.2, 5.16, 16.38], [4.41, 12.88, 16.39], [5.96, 10.31, 16.39], [7.53, 7.74, 16.38], [1.79, 2.6, 16.38], [4.59, 7.73, 16.39], [6.14, 5.16, 16.38], [4.72, 2.59, 16.38], [1.47, 14.6, 17.65], [2.98, 12.02, 17.65], [7.63, 4.31, 17.65], [0.05, 12.02, 17.65], [1.56, 9.44, 17.65], [3.12, 6.87, 17.64], [4.4, 14.59, 17.65], [5.9, 12.01, 17.65], [7.45, 9.44, 17.64], [1.75, 4.31, 17.64], [4.5, 9.44, 17.64], [6.08, 6.88, 17.64], [4.69, 4.31, 17.65], [4.59, 14.12, 1.48], [0.95, 1.25, 1.5], [0.05, 3.83, 1.52], [6.44, 8.98, 1.5], [5.51, 11.56, 1.47], [1.86, 14.11, 1.49], [2.78, 3.82, 1.52], [1.89, 6.4, 1.51], [0.97, 8.98, 1.48], [0.05, 11.55, 1.47], [5.5, 3.82, 1.5], [4.61, 6.4, 1.52], [3.71, 8.98, 1.48], [2.78, 11.55, 1.47], [3.68, 12.84, 3.72], [5.5, 15.41, 3.71], [6.43, 5.11, 3.73], [5.51, 7.7, 3.72], [4.6, 10.28, 3.71], [0.96, 12.84, 3.72], [1.88, 2.55, 3.72], [0.96, 5.13, 3.72], [0.05, 7.7, 3.71], [-0.85, 10.27, 3.72], [4.59, 2.54, 3.74], [3.7, 5.12, 3.73], [2.78, 7.7, 3.72], [1.88, 10.27, 3.7], [2.76, 11.58, 5.96], [4.61, 14.13, 5.95], [5.51, 3.84, 5.96], [4.59, 6.42, 5.95], [3.69, 8.99, 5.94], [0.05, 11.57, 5.94], [0.98, 1.26, 5.97], [0.04, 3.84, 5.94], [6.41, 8.99, 5.95], [5.51, 11.56, 5.94], [1.86, 14.11, 5.99], [2.77, 3.84, 5.95], [1.87, 6.42, 5.95], [0.96, 9.0, 5.94], [1.85, 10.32, 8.13], [3.74, 12.9, 8.14], [4.65, 2.61, 8.12], [3.66, 5.12, 8.17], [2.74, 7.71, 8.16], [-0.83, 10.29, 8.14], [5.59, 15.43, 8.19], [6.4, 5.14, 8.18], [5.49, 7.7, 8.15], [4.57, 10.29, 8.16], [1.85, 2.59, 8.18], [0.93, 5.13, 8.17], [0.03, 7.7, 8.14], [0.93, 8.99, 10.38], [1.58, 13.74, 9.61], [2.74, 3.79, 10.37], [1.77, 6.34, 10.36], [5.62, 11.62, 10.36], [4.63, 14.13, 10.37], [5.47, 3.78, 10.39], [4.51, 6.36, 10.38], [3.66, 8.84, 10.4], [0.01, 11.66, 10.34], [0.9, 1.3, 10.41], [7.24, 6.38, 10.39], [6.35, 8.95, 10.38], [2.86, 11.54, 10.51]]}, "run_times": ["search for forms and paths on the learned potential PET-MAD, 32 runs (127 to 176 atoms): 1 to 4,152 s each on 8 vCPUs (AMD EPYC 9755).", "search for forms and paths on the learned potential PET-MAD, 2 runs (174 to 176 atoms): 8,342 to 14,529 s each on 16 vCPUs (AMD EPYC 9755).", "force constants on the learned potential PET-MAD, from which DFT's optimiser starts, 26 runs (174 to 176 atoms): 44 to 306 s each on 8 vCPUs (AMD EPYC 9755).", "r²SCAN relaxations of forms, paths and saddles in the DFT code, 35 runs (174 to 176 atoms): 25 to 317 s each on one H100.", "r²SCAN single point, with a search for lower electronic states, in the DFT code, 24 runs (127 to 176 atoms): 38 to 67 s each on one H100.", "PBEsol stresses of the perfect crystal, for its lattice, in the DFT code (1 atoms): 5 s on 16 vCPUs (AMD EPYC).", "PBEsol single point, with a search for lower electronic states, in the DFT code, 11 runs (127 to 176 atoms): 27 to 37 s each on one H100.", "RPBE stresses of the perfect crystal, for its lattice, in the DFT code (1 atoms): 4 s on 16 vCPUs (AMD EPYC).", "RPBE single point, with a search for lower electronic states, in the DFT code, 11 runs (127 to 176 atoms): 20 to 41 s each on one H100.", "r²SCAN single point, with a search for lower electronic states, in the DFT code (175 atoms): 56 s on one H200.", "PBEsol single point, with a search for lower electronic states, in the DFT code (175 atoms): 27 s on one H200.", "RPBE single point, with a search for lower electronic states, in the DFT code (175 atoms): 27 s on one H200.", "r²SCAN relaxations of forms, paths and saddles in the DFT code, 6 runs (127 to 128 atoms): 598 to 2,072 s each on 8 vCPUs (AMD EPYC 9755).", "r²SCAN single point, with a search for lower electronic states, in the DFT code (128 atoms): 387 s on 16 vCPUs (AMD EPYC).", "PBEsol single point, with a search for lower electronic states, in the DFT code (128 atoms): 217 s on 16 vCPUs (AMD EPYC).", "RPBE single point, with a search for lower electronic states, in the DFT code (128 atoms): 160 s on 16 vCPUs (AMD EPYC)."]}